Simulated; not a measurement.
{"material": "amorphous Zn₀.₉Al₀.₁O₁.₀₅ on 4H-SiC", "family": "amorphous insulators on GaN and silicon carbide", "design": {"channel": "4H-SiC", "host": "Zn", "guest": "Al", "share": 0.1, "nitrogen": 0}, "what": "one periodic stack of amorphous Zn₀.₉Al₀.₁O₁.₀₅ and 4H-SiC(0001), with two interfaces", "formula": "Al6Zn57C120H24O78Si120", "method": "Quenched from the melt with the learned potential PET-MAD, and partly relaxed in r²SCAN with the channel's inner planes held. The barriers use this stack's line-up, HSE06 edges for the channel, and dielectric-dependent PBE0 edges for the vibrating glass. The channel is two mirrored halves, whose backs are capped with hydrogen and face each other across a gap.", "check_against_measurements": {"summary": "Barriers for holes were compared with 18 photoemission values from three groups, mostly of simple oxides on GaN. A change of insulator within one group's values was 0.63 eV off, against 1.03 eV for predicting no change, but among the metal oxides alone it was hardly better than predicting no change. Barriers for electrons failed the same check (1.6 eV off, no better than no change), and oxynitrides, the interface's own dipole and the other properties are unchecked.", "properties": {"barrier for holes": {"bar": "missed, with an error in a change of 0.63 eV, where 0.5 was allowed and predicting no change gives 1.03", "least_change_taken_as_resolved": "0.65 eV"}}, "failed": {"barrier for electrons": "an error in a change of 1.63 eV, against a bar of 0.50 and 1.60 for predicting no change"}}, "known_limit": "Against 12 measured cases on GaN and SiC, ten of this method's conduction edges were within about 0.8 eV, as often high as low. MgO's was about 3 eV too low, and that of an oxide of Al and Ti 1.5 eV too high. So a change in the barrier for electrons between insulators was no better than predicting none.", "caveats": ["By our own rule, a cell is partly crystallised if its cations' strongest Bragg peak is over half a perfect crystal's. Glassy ones have 0.15 to 0.4 of it, and some lie between.", "The hybrid's gaps of these glasses can miss those of real films by about 2 eV either way. Silica's is 9.9 eV against a measured 8.9 (Afanas'ev and Stesmans, 2000), and MgO's barriers on GaN are 2.3 eV for holes and 0.1 for electrons, against a measured 1.2 and 2.8 (Supardan and colleagues, 2019)."], "quench_ps": 14.7, "partly_crystallised": false, "strongest_bragg_peak_of_the_cations": 0.305, "barriers_ev": {"electrons": -1.274, "holes": 1.478}, "r2scan_gap_at_one_k_point_ev": 1.785, "largest_force_left_ev_angstrom": 0.06, "structure_from_learned_potential": {"lattice_angstrom": [[9.228, 5.328, 0.0], [-9.228, 5.328, 0.0], [0.0, 0.0, 48.035]], "sites_fractional": [["Si", 0.0017, 0.5051, 0.5701], ["Si", 0.1718, 0.8365, 0.5701], ["Si", 0.0001, 0.0032, 0.5694], ["Si", 0.1641, 0.3372, 0.5705], ["Si", 0.337, 0.6693, 0.5711], ["Si", 0.3327, 0.1701, 0.5706], ["Si", 0.5, 0.5063, 0.5717], ["Si", 0.6653, 0.8347, 0.5696], ["Si", 0.5034, 0.0063, 0.5721], ["Si", 0.6679, 0.3381, 0.5719], ["Si", 0.8353, 0.6696, 0.5719], ["Si", 0.8338, 0.1731, 0.5697], ["C", 0.1706, 0.67, 0.5574], ["C", 0.3363, 0.0048, 0.5579], ["C", 0.1662, 0.1698, 0.5574], ["C", 0.3338, 0.502, 0.5577], ["C", 0.5007, 0.8377, 0.5576], ["C", 0.5008, 0.3384, 0.5587], ["C", 0.6681, 0.6688, 0.558], ["C", 0.8329, 0.003, 0.5576], ["C", 0.6671, 0.1719, 0.5577], ["C", 0.8331, 0.5034, 0.558], ["C", 0.0017, 0.8358, 0.558], ["C", 0.9999, 0.3375, 0.5568], ["Si", 0.1677, 0.6671, 0.5181], ["Si", 0.3341, 0.0008, 0.5184], ["Si", 0.1667, 0.1672, 0.518], ["Si", 0.3335, 0.5003, 0.5183], ["Si", 0.4997, 0.8342, 0.5183], ["Si", 0.5003, 0.3345, 0.5187], ["Si", 0.6668, 0.6665, 0.5184], ["Si", 0.8331, 0.0004, 0.518], ["Si", 0.6664, 0.1677, 0.5183], ["Si", 0.8329, 0.5004, 0.5185], ["Si", 0.0001, 0.8333, 0.5183], ["Si", 1.0, 0.3341, 0.5179], ["C", 0.1667, 0.5, 0.5051], ["C", 0.3333, 0.8333, 0.5051], ["C", 0.1667, 1.0, 0.5051], ["C", 0.3333, 0.3333, 0.5051], ["C", 0.5, 0.6667, 0.5051], ["C", 0.5, 0.1667, 0.5051], ["C", 0.6667, 0.5, 0.5051], ["C", 0.8333, 0.8333, 0.5051], ["C", 0.6667, 1.0, 0.5051], ["C", 0.8333, 0.3333, 0.5051], ["C", 0.0, 0.6667, 0.5051], ["C", 0.0, 0.1667, 0.5051], ["Si", 0.1667, 0.5, 0.4657], ["Si", 0.3333, 0.8333, 0.4657], ["Si", 0.1667, 1.0, 0.4657], ["Si", 0.3333, 0.3333, 0.4657], ["Si", 0.5, 0.6667, 0.4657], ["Si", 0.5, 0.1667, 0.4657], ["Si", 0.6667, 0.5, 0.4657], ["Si", 0.8333, 0.8333, 0.4657], ["Si", 0.6667, 1.0, 0.4657], ["Si", 0.8333, 0.3333, 0.4657], ["Si", 0.0, 0.6667, 0.4657], ["Si", 0.0, 0.1667, 0.4657], ["C", 0.1667, 0.6667, 0.4525], ["C", 0.3333, 0.0, 0.4525], ["C", 0.1667, 0.1667, 0.4525], ["C", 0.3333, 0.5, 0.4525], ["C", 0.5, 0.8333, 0.4525], ["C", 0.5, 0.3333, 0.4525], ["C", 0.6667, 0.6667, 0.4525], ["C", 0.8333, 0.0, 0.4525], ["C", 0.6667, 0.1667, 0.4525], ["C", 0.8333, 0.5, 0.4525], ["C", 0.0, 0.8333, 0.4525], ["C", 0.0, 0.3333, 0.4525], ["Si", 0.1667, 0.6667, 0.4132], ["Si", 0.3333, 0.0, 0.4132], ["Si", 0.1667, 0.1667, 0.4132], ["Si", 0.3333, 0.5, 0.4132], ["Si", 0.5, 0.8333, 0.4132], ["Si", 0.5, 0.3333, 0.4132], ["Si", 0.6667, 0.6667, 0.4132], ["Si", 0.8333, 0.0, 0.4132], ["Si", 0.6667, 0.1667, 0.4132], ["Si", 0.8333, 0.5, 0.4132], ["Si", 0.0, 0.8333, 0.4132], ["Si", 0.0, 0.3333, 0.4132], ["C", 1.0, 0.5, 0.4003], ["C", 0.1667, 0.8333, 0.4003], ["C", 0.0, 0.0, 0.4003], ["C", 0.1667, 0.3333, 0.4003], ["C", 0.3333, 0.6667, 0.4003], ["C", 0.3333, 0.1667, 0.4003], ["C", 0.5, 0.5, 0.4003], ["C", 0.6667, 0.8333, 0.4003], ["C", 0.5, 1.0, 0.4003], ["C", 0.6667, 0.3333, 0.4003], ["C", 0.8333, 0.6667, 0.4003], ["C", 0.8333, 0.1667, 0.4003], ["Si", 1.0, 0.5, 0.3608], ["Si", 0.1667, 0.8333, 0.3608], ["Si", 0.0, 0.0, 0.3608], ["Si", 0.1667, 0.3333, 0.3608], ["Si", 0.3333, 0.6667, 0.3608], ["Si", 0.3333, 0.1667, 0.3608], ["Si", 0.5, 0.5, 0.3608], ["Si", 0.6667, 0.8333, 0.3608], ["Si", 0.5, 1.0, 0.3608], ["Si", 0.6667, 0.3333, 0.3608], ["Si", 0.8333, 0.6667, 0.3608], ["Si", 0.8333, 0.1667, 0.3608], ["C", 0.1667, 0.6667, 0.3477], ["C", 0.3333, 0.0, 0.3477], ["C", 0.1667, 0.1667, 0.3477], ["C", 0.3333, 0.5, 0.3477], ["C", 0.5, 0.8333, 0.3477], ["C", 0.5, 0.3333, 0.3477], ["C", 0.6667, 0.6667, 0.3477], ["C", 0.8333, 0.0, 0.3477], ["C", 0.6667, 0.1667, 0.3477], ["C", 0.8333, 0.5, 0.3477], ["C", 0.0, 0.8333, 0.3477], ["C", 0.0, 0.3333, 0.3477], ["H", 0.1667, 0.6667, 0.3254], ["H", 0.3333, 0.0, 0.3254], ["H", 0.1667, 0.1667, 0.3254], ["H", 0.3333, 0.5, 0.3254], ["H", 0.5, 0.8333, 0.3254], ["H", 0.5, 0.3333, 0.3254], ["H", 0.6667, 0.6667, 0.3254], ["H", 0.8333, 0.0, 0.3254], ["H", 0.6667, 0.1667, 0.3254], ["H", 0.8333, 0.5, 0.3254], ["H", 0.0, 0.8333, 0.3254], ["H", 0.0, 0.3333, 0.3254], ["Si", 0.9988, 0.502, 0.9994], ["Si", 0.1665, 0.8384, 0.001], ["Si", 0.0056, 0.0068, 0.9997], ["Si", 0.1661, 0.3368, 0.0003], ["Si", 0.3329, 0.6705, 0.0007], ["Si", 0.3342, 0.1725, 0.9986], ["Si", 0.4991, 0.5048, 0.0005], ["Si", 0.6638, 0.8346, 0.0003], ["Si", 0.5006, 0.0024, 0.9988], ["Si", 0.6671, 0.3371, 0.9991], ["Si", 0.8353, 0.673, 0.9997], ["Si", 0.8322, 0.1682, 0.9993], ["C", 0.1654, 0.6686, 0.0129], ["C", 0.3353, 0.0058, 0.0124], ["C", 0.1692, 0.1716, 0.0131], ["C", 0.3326, 0.5033, 0.0134], ["C", 0.4999, 0.8364, 0.0136], ["C", 0.5008, 0.3375, 0.0123], ["C", 0.6671, 0.6698, 0.013], ["C", 0.8333, 0.0013, 0.0121], ["C", 0.6665, 0.1697, 0.0123], ["C", 0.8334, 0.5039, 0.0123], ["C", 0.0001, 0.8378, 0.0135], ["C", 0.9985, 0.3354, 0.0128], ["Si", 0.1663, 0.6666, 0.0523], ["Si", 0.334, 0.0014, 0.052], ["Si", 0.1673, 0.1673, 0.0523], ["Si", 0.3332, 0.5004, 0.0526], ["Si", 0.5001, 0.8341, 0.0525], ["Si", 0.5, 0.3338, 0.052], ["Si", 0.6669, 0.6672, 0.0524], ["Si", 0.8332, 0.0001, 0.052], ["Si", 0.6665, 0.1671, 0.0519], ["Si", 0.8334, 0.5006, 0.052], ["Si", 0.9999, 0.8341, 0.0525], ["Si", 0.9995, 0.3337, 0.0522], ["C", 0.1667, 0.5, 0.0654], ["C", 0.3333, 0.8333, 0.0654], ["C", 0.1667, 1.0, 0.0654], ["C", 0.3333, 0.3333, 0.0654], ["C", 0.5, 0.6667, 0.0654], ["C", 0.5, 0.1667, 0.0654], ["C", 0.6667, 0.5, 0.0654], ["C", 0.8333, 0.8333, 0.0654], ["C", 0.6667, 1.0, 0.0654], ["C", 0.8333, 0.3333, 0.0654], ["C", 0.0, 0.6667, 0.0654], ["C", 0.0, 0.1667, 0.0654], ["Si", 0.1667, 0.5, 0.1048], ["Si", 0.3333, 0.8333, 0.1048], ["Si", 0.1667, 1.0, 0.1048], ["Si", 0.3333, 0.3333, 0.1048], ["Si", 0.5, 0.6667, 0.1048], ["Si", 0.5, 0.1667, 0.1048], ["Si", 0.6667, 0.5, 0.1048], ["Si", 0.8333, 0.8333, 0.1048], ["Si", 0.6667, 1.0, 0.1048], ["Si", 0.8333, 0.3333, 0.1048], ["Si", 0.0, 0.6667, 0.1048], ["Si", 0.0, 0.1667, 0.1048], ["C", 0.1667, 0.6667, 0.118], ["C", 0.3333, 0.0, 0.118], ["C", 0.1667, 0.1667, 0.118], ["C", 0.3333, 0.5, 0.118], ["C", 0.5, 0.8333, 0.118], ["C", 0.5, 0.3333, 0.118], ["C", 0.6667, 0.6667, 0.118], ["C", 0.8333, 0.0, 0.118], ["C", 0.6667, 0.1667, 0.118], ["C", 0.8333, 0.5, 0.118], ["C", 0.0, 0.8333, 0.118], ["C", 0.0, 0.3333, 0.118], ["Si", 0.1667, 0.6667, 0.1573], ["Si", 0.3333, 0.0, 0.1573], ["Si", 0.1667, 0.1667, 0.1573], ["Si", 0.3333, 0.5, 0.1573], ["Si", 0.5, 0.8333, 0.1573], ["Si", 0.5, 0.3333, 0.1573], ["Si", 0.6667, 0.6667, 0.1573], ["Si", 0.8333, 0.0, 0.1573], ["Si", 0.6667, 0.1667, 0.1573], ["Si", 0.8333, 0.5, 0.1573], ["Si", 0.0, 0.8333, 0.1573], ["Si", 0.0, 0.3333, 0.1573], ["C", 1.0, 0.5, 0.1702], ["C", 0.1667, 0.8333, 0.1702], ["C", 0.0, 0.0, 0.1702], ["C", 0.1667, 0.3333, 0.1702], ["C", 0.3333, 0.6667, 0.1702], ["C", 0.3333, 0.1667, 0.1702], ["C", 0.5, 0.5, 0.1702], ["C", 0.6667, 0.8333, 0.1702], ["C", 0.5, 1.0, 0.1702], ["C", 0.6667, 0.3333, 0.1702], ["C", 0.8333, 0.6667, 0.1702], ["C", 0.8333, 0.1667, 0.1702], ["Si", 1.0, 0.5, 0.2097], ["Si", 0.1667, 0.8333, 0.2097], ["Si", 0.0, 0.0, 0.2097], ["Si", 0.1667, 0.3333, 0.2097], ["Si", 0.3333, 0.6667, 0.2097], ["Si", 0.3333, 0.1667, 0.2097], ["Si", 0.5, 0.5, 0.2097], ["Si", 0.6667, 0.8333, 0.2097], ["Si", 0.5, 1.0, 0.2097], ["Si", 0.6667, 0.3333, 0.2097], ["Si", 0.8333, 0.6667, 0.2097], ["Si", 0.8333, 0.1667, 0.2097], ["C", 0.1667, 0.6667, 0.2228], ["C", 0.3333, 0.0, 0.2228], ["C", 0.1667, 0.1667, 0.2228], ["C", 0.3333, 0.5, 0.2228], ["C", 0.5, 0.8333, 0.2228], ["C", 0.5, 0.3333, 0.2228], ["C", 0.6667, 0.6667, 0.2228], ["C", 0.8333, 0.0, 0.2228], ["C", 0.6667, 0.1667, 0.2228], ["C", 0.8333, 0.5, 0.2228], ["C", 0.0, 0.8333, 0.2228], ["C", 0.0, 0.3333, 0.2228], ["H", 0.1667, 0.6667, 0.2451], ["H", 0.3333, 0.0, 0.2451], ["H", 0.1667, 0.1667, 0.2451], ["H", 0.3333, 0.5, 0.2451], ["H", 0.5, 0.8333, 0.2451], ["H", 0.5, 0.3333, 0.2451], ["H", 0.6667, 0.6667, 0.2451], ["H", 0.8333, 0.0, 0.2451], ["H", 0.6667, 0.1667, 0.2451], ["H", 0.8333, 0.5, 0.2451], ["H", 0.0, 0.8333, 0.2451], ["H", 0.0, 0.3333, 0.2451], ["O", 0.5151, 0.0212, 0.6059], ["Zn", 0.0043, 0.3587, 0.6273], ["Zn", 0.9592, 0.0712, 0.7839], ["Zn", 0.3694, 0.2969, 0.833], ["O", 0.8488, 0.2892, 0.6562], ["O", 0.9292, 0.3631, 0.816], ["O", 0.1951, 0.7553, 0.9167], ["O", 0.8854, 0.5742, 0.914], ["Zn", 0.7515, 0.4959, 0.7089], ["Zn", 0.3902, 0.9246, 0.6372], ["O", 0.0061, 0.5106, 0.6036], ["O", 0.9923, 0.4983, 0.9648], ["O", 0.4719, 0.4934, 0.8472], ["O", 0.5915, 0.2233, 0.7825], ["Zn", 0.0711, 0.3007, 0.8838], ["Zn", 0.4169, 0.8492, 0.7203], ["O", 0.147, 0.5059, 0.8745], ["O", 0.4606, 0.2987, 0.6614], ["O", 0.1634, 0.3374, 0.9663], ["Zn", 0.6307, 0.0484, 0.782], ["O", 0.1231, 0.1933, 0.6609], ["O", 0.6601, 0.3417, 0.9648], ["Zn", 0.2484, 0.0076, 0.733], ["O", 0.0998, 0.5925, 0.7777], ["Zn", 0.4686, 0.045, 0.8489], ["Zn", 0.3324, 0.8543, 0.9466], ["Zn", 0.965, 0.5733, 0.81], ["O", 0.4132, 0.9438, 0.7854], ["O", 0.4959, 0.5182, 0.9659], ["Al", 0.4875, 0.6652, 0.9499], ["O", 0.2082, 0.2966, 0.9092], ["O", 0.2839, 0.3736, 0.8058], ["Zn", 0.3183, 0.3412, 0.6747], ["O", 0.6681, 0.1815, 0.8488], ["Zn", 0.1702, 0.6564, 0.6261], ["O", 0.2514, 0.665, 0.7169], ["Zn", 0.2291, 0.671, 0.8505], ["O", 0.5988, 0.0163, 0.908], ["O", 0.5799, 0.6464, 0.7953], ["O", 0.6496, 0.8198, 0.9652], ["O", 0.5029, 0.9931, 0.9651], ["Zn", 0.8143, 0.8472, 0.6717], ["O", 0.473, 0.7856, 0.6512], ["O", 0.3376, 0.1905, 0.9642], ["Zn", 0.7516, 0.1554, 0.8855], ["O", 0.3709, 0.1262, 0.8254], ["Zn", 0.018, 0.6857, 0.9452], ["Zn", 0.2958, 0.6559, 0.6745], ["O", 0.323, 0.6435, 0.8185], ["Zn", 0.1076, 0.4176, 0.7955], ["O", 0.8443, 0.686, 0.9654], ["Zn", 0.9039, 0.9433, 0.881], ["O", 0.8486, 0.6812, 0.6063], ["O", 0.6611, 0.8286, 0.6041], ["O", 0.9099, 0.4654, 0.7237], ["O", 0.3567, 0.8677, 0.868], ["Al", 0.5218, 0.6912, 0.6264], ["Zn", 0.0689, 0.8924, 0.8343], ["Zn", 0.0079, 0.3277, 0.9456], ["O", 0.3272, 0.1775, 0.6049], ["O", 0.7745, 0.7347, 0.8698], ["Zn", 0.7567, 0.8282, 0.7998], ["O", 0.8335, 0.1758, 0.604], ["Zn", 0.4597, 0.825, 0.8967], ["Zn", 0.678, 0.197, 0.6321], ["O", 0.0548, 0.2595, 0.7676], ["Zn", 0.7288, 0.5992, 0.8983], ["Zn", 0.0802, 0.6346, 0.7393], ["Zn", 0.8583, 0.8498, 0.9462], ["Zn", 0.3919, 0.4646, 0.8986], ["Al", 0.4608, 0.1716, 0.6879], ["O", 0.3511, 0.669, 0.6051], ["O", 0.1508, 0.3319, 0.6044], ["O", 0.9326, 0.9774, 0.7044], ["Al", 0.4027, 0.1036, 0.7897], ["O", 0.8331, 0.1692, 0.9652], ["O", 0.9106, 0.1326, 0.8675], ["O", 0.9959, 0.0043, 0.6046], ["O", 0.1776, 0.8337, 0.6043], ["O", 0.1234, 0.5084, 0.6558], ["O", 0.6516, 0.6762, 0.6539], ["Al", 0.093, 0.0468, 0.6833], ["O", 0.5852, 0.3097, 0.7108], ["O", 0.3703, 0.4663, 0.7475], ["O", 0.8713, 0.5852, 0.6742], ["O", 0.6625, 0.3411, 0.6065], ["O", 0.2259, 0.7973, 0.6595], ["O", 0.4628, 0.664, 0.9141], ["Zn", 0.6077, 0.2056, 0.74], ["Zn", 0.8498, 0.1676, 0.8317], ["Zn", 0.7659, 0.9765, 0.7302], ["O", 0.2832, 0.1198, 0.7667], ["O", 0.0193, 0.0167, 0.9658], ["O", 0.7967, 0.0112, 0.6593], ["Zn", 0.8001, 0.392, 0.9368], ["Zn", 0.2638, 0.758, 0.7955], ["O", 0.5525, 0.4377, 0.9097], ["Zn", 0.6042, 0.9577, 0.6736], ["O", 0.3447, 0.6772, 0.9664], ["Zn", 0.9626, 0.4532, 0.6828], ["O", 0.4362, 0.0332, 0.7198], ["O", 0.5291, 0.086, 0.6635], ["Zn", 0.5019, 0.3516, 0.9451], ["O", 0.9585, 0.9349, 0.8106], ["O", 0.0951, 0.9587, 0.8723], ["Zn", 0.0309, 0.5436, 0.8973], ["O", 0.1661, 0.8395, 0.9673], ["Zn", 0.5674, 0.5907, 0.756], ["O", 0.8354, 0.9503, 0.9179], ["O", 0.7014, 0.6401, 0.7243], ["Zn", 0.1709, 0.1829, 0.9432], ["Zn", 0.2601, 0.2896, 0.7672], ["Zn", 0.1661, 0.1797, 0.6228], ["O", 0.0165, 0.8933, 0.6605], ["Zn", 0.0271, 0.8487, 0.6226], ["O", 0.741, 0.131, 0.7453], ["Zn", 0.0654, 0.7587, 0.6827], ["O", 0.1231, 0.7468, 0.8272], ["O", 0.7584, 0.0189, 0.804], ["O", 0.2655, 0.114, 0.6972], ["Zn", 0.9013, 0.8147, 0.7333], ["Zn", 0.2437, 0.4717, 0.7202], ["O", 0.8278, 0.8957, 0.7595], ["O", 0.0511, 0.3243, 0.7067], ["Zn", 0.6895, 0.5992, 0.8409], ["O", 0.5944, 0.8498, 0.708], ["Al", 0.4189, 0.5537, 0.8158], ["Zn", 0.5725, 0.6548, 0.6957], ["Zn", 0.4949, 0.3416, 0.6238], ["Zn", 0.1894, 0.8748, 0.8884], ["Zn", 0.9356, 0.3004, 0.7398], ["Zn", 0.7683, 0.5877, 0.6419], ["O", 0.5036, 0.5218, 0.6067], ["O", 0.0759, 0.8114, 0.7237], ["O", 0.3759, 0.5268, 0.6869], ["O", 0.902, 0.3227, 0.9122], ["Zn", 0.9427, 0.1961, 0.6767], ["Zn", 0.7143, 0.3182, 0.8166], ["Zn", 0.8183, 0.0034, 0.6206], ["Zn", 0.7104, 0.0135, 0.9388], ["O", 0.7684, 0.5178, 0.8176]]}, "structure_after_r2scan": {"lattice_angstrom": [[9.228, 5.328, 0.0], [-9.228, 5.328, 0.0], [0.0, 0.0, 48.035]], "sites_fractional": [["Si", 0.0, 0.5006, 0.5702], ["Si", 0.1713, 0.8321, 0.5702], ["Si", 0.9988, 0.9985, 0.5693], ["Si", 0.1631, 0.3326, 0.5704], ["Si", 0.3355, 0.6647, 0.5709], ["Si", 0.3311, 0.1652, 0.5704], ["Si", 0.4982, 0.5004, 0.5713], ["Si", 0.6634, 0.8293, 0.5697], ["Si", 0.5019, 0.0015, 0.5719], ["Si", 0.6675, 0.3342, 0.572], ["Si", 0.8342, 0.6652, 0.5715], ["Si", 0.8324, 0.1677, 0.5697], ["C", 0.1689, 0.6656, 0.5574], ["C", 0.3352, 0.0007, 0.5578], ["C", 0.165, 0.1659, 0.5573], ["C", 0.3325, 0.4977, 0.5576], ["C", 0.4996, 0.8337, 0.5577], ["C", 0.5001, 0.3338, 0.5587], ["C", 0.6667, 0.6644, 0.5578], ["C", 0.8314, 0.9982, 0.5576], ["C", 0.6661, 0.1681, 0.5579], ["C", 0.8322, 0.4994, 0.558], ["C", 0.0012, 0.8321, 0.5579], ["C", 0.9986, 0.3334, 0.5569], ["Si", 0.1674, 0.6664, 0.5182], ["Si", 0.3339, 0.0, 0.5184], ["Si", 0.1664, 0.1666, 0.518], ["Si", 0.3331, 0.4995, 0.5183], ["Si", 0.4995, 0.8335, 0.5183], ["Si", 0.5003, 0.3337, 0.5186], ["Si", 0.6665, 0.6657, 0.5183], ["Si", 0.8327, 0.9996, 0.518], ["Si", 0.6663, 0.1671, 0.5184], ["Si", 0.8326, 0.4996, 0.5184], ["Si", 0.0002, 0.8328, 0.5183], ["Si", 0.9998, 0.3335, 0.518], ["C", 0.1667, 0.5, 0.5051], ["C", 0.3333, 0.8333, 0.5051], ["C", 0.1667, 1.0, 0.5051], ["C", 0.3333, 0.3333, 0.5051], ["C", 0.5, 0.6667, 0.5051], ["C", 0.5, 0.1667, 0.5051], ["C", 0.6667, 0.5, 0.5051], ["C", 0.8333, 0.8333, 0.5051], ["C", 0.6667, 1.0, 0.5051], ["C", 0.8333, 0.3333, 0.5051], ["C", 0.0, 0.6667, 0.5051], ["C", 0.0, 0.1667, 0.5051], ["Si", 0.1667, 0.5, 0.4657], ["Si", 0.3333, 0.8333, 0.4657], ["Si", 0.1667, 1.0, 0.4657], ["Si", 0.3333, 0.3333, 0.4657], ["Si", 0.5, 0.6667, 0.4657], ["Si", 0.5, 0.1667, 0.4657], ["Si", 0.6667, 0.5, 0.4657], ["Si", 0.8333, 0.8333, 0.4657], ["Si", 0.6667, 1.0, 0.4657], ["Si", 0.8333, 0.3333, 0.4657], ["Si", 0.0, 0.6667, 0.4657], ["Si", 0.0, 0.1667, 0.4657], ["C", 0.1667, 0.6667, 0.4525], ["C", 0.3333, 0.0, 0.4525], ["C", 0.1667, 0.1667, 0.4525], ["C", 0.3333, 0.5, 0.4525], ["C", 0.5, 0.8333, 0.4525], ["C", 0.5, 0.3333, 0.4525], ["C", 0.6667, 0.6667, 0.4525], ["C", 0.8333, 0.0, 0.4525], ["C", 0.6667, 0.1667, 0.4525], ["C", 0.8333, 0.5, 0.4525], ["C", 0.0, 0.8333, 0.4525], ["C", 0.0, 0.3333, 0.4525], ["Si", 0.1667, 0.6667, 0.4132], ["Si", 0.3333, 0.0, 0.4132], ["Si", 0.1667, 0.1667, 0.4132], ["Si", 0.3333, 0.5, 0.4132], ["Si", 0.5, 0.8333, 0.4132], ["Si", 0.5, 0.3333, 0.4132], ["Si", 0.6667, 0.6667, 0.4132], ["Si", 0.8333, 0.0, 0.4132], ["Si", 0.6667, 0.1667, 0.4132], ["Si", 0.8333, 0.5, 0.4132], ["Si", 0.0, 0.8333, 0.4132], ["Si", 0.0, 0.3333, 0.4132], ["C", 1.0, 0.5, 0.4003], ["C", 0.1667, 0.8333, 0.4003], ["C", 0.0, 0.0, 0.4003], ["C", 0.1667, 0.3333, 0.4003], ["C", 0.3333, 0.6667, 0.4003], ["C", 0.3333, 0.1667, 0.4003], ["C", 0.5, 0.5, 0.4003], ["C", 0.6667, 0.8333, 0.4003], ["C", 0.5, 1.0, 0.4003], ["C", 0.6667, 0.3333, 0.4003], ["C", 0.8333, 0.6667, 0.4003], ["C", 0.8333, 0.1667, 0.4003], ["Si", 1.0, 0.5, 0.3608], ["Si", 0.1667, 0.8333, 0.3608], ["Si", 0.0, 0.0, 0.3608], ["Si", 0.1667, 0.3333, 0.3608], ["Si", 0.3333, 0.6667, 0.3608], ["Si", 0.3333, 0.1667, 0.3608], ["Si", 0.5, 0.5, 0.3608], ["Si", 0.6667, 0.8333, 0.3608], ["Si", 0.5, 1.0, 0.3608], ["Si", 0.6667, 0.3333, 0.3608], ["Si", 0.8333, 0.6667, 0.3608], ["Si", 0.8333, 0.1667, 0.3608], ["C", 0.1667, 0.6667, 0.3477], ["C", 0.3333, 0.0, 0.3477], ["C", 0.1667, 0.1667, 0.3477], ["C", 0.3333, 0.5, 0.3477], ["C", 0.5, 0.8333, 0.3477], ["C", 0.5, 0.3333, 0.3477], ["C", 0.6667, 0.6667, 0.3477], ["C", 0.8333, 0.0, 0.3477], ["C", 0.6667, 0.1667, 0.3477], ["C", 0.8333, 0.5, 0.3477], ["C", 0.0, 0.8333, 0.3477], ["C", 0.0, 0.3333, 0.3477], ["H", 0.1667, 0.6667, 0.3254], ["H", 0.3333, 0.0, 0.3254], ["H", 0.1667, 0.1667, 0.3254], ["H", 0.3333, 0.5, 0.3254], ["H", 0.5, 0.8333, 0.3254], ["H", 0.5, 0.3333, 0.3254], ["H", 0.6667, 0.6667, 0.3254], ["H", 0.8333, 0.0, 0.3254], ["H", 0.6667, 0.1667, 0.3254], ["H", 0.8333, 0.5, 0.3254], ["H", 0.0, 0.8333, 0.3254], ["H", 0.0, 0.3333, 0.3254], ["Si", 0.9982, 0.4981, 0.9994], ["Si", 0.1657, 0.8352, 0.0006], ["Si", 0.0039, 0.0029, 0.9998], ["Si", 0.1661, 0.3334, 0.0002], ["Si", 0.3329, 0.6671, 0.0008], ["Si", 0.3335, 0.1684, 0.9989], ["Si", 0.4991, 0.501, 0.0008], ["Si", 0.6634, 0.8312, 0.0006], ["Si", 0.4999, 0.999, 0.9988], ["Si", 0.667, 0.3336, 0.9994], ["Si", 0.8349, 0.6689, 0.9998], ["Si", 0.831, 0.1641, 0.9994], ["C", 0.1652, 0.6658, 0.0126], ["C", 0.3343, 0.002, 0.0123], ["C", 0.1683, 0.1683, 0.0131], ["C", 0.3323, 0.5001, 0.0134], ["C", 0.4995, 0.8336, 0.0136], ["C", 0.5006, 0.3342, 0.0124], ["C", 0.667, 0.6667, 0.013], ["C", 0.8325, 0.9982, 0.0122], ["C", 0.666, 0.1665, 0.0123], ["C", 0.8332, 0.5007, 0.0124], ["C", 0.9997, 0.8348, 0.0134], ["C", 0.9981, 0.332, 0.0127], ["Si", 0.1662, 0.6662, 0.0522], ["Si", 0.3337, 0.0007, 0.0519], ["Si", 0.1671, 0.1667, 0.0523], ["Si", 0.3329, 0.4998, 0.0525], ["Si", 0.5, 0.8336, 0.0525], ["Si", 0.5, 0.3332, 0.0521], ["Si", 0.6669, 0.6667, 0.0524], ["Si", 0.833, 0.9994, 0.0521], ["Si", 0.6663, 0.1665, 0.0519], ["Si", 0.8333, 0.5001, 0.052], ["Si", 0.9998, 0.8336, 0.0524], ["Si", 0.9994, 0.333, 0.0521], ["C", 0.1667, 0.5, 0.0654], ["C", 0.3333, 0.8333, 0.0654], ["C", 0.1667, 1.0, 0.0654], ["C", 0.3333, 0.3333, 0.0654], ["C", 0.5, 0.6667, 0.0654], ["C", 0.5, 0.1667, 0.0654], ["C", 0.6667, 0.5, 0.0654], ["C", 0.8333, 0.8333, 0.0654], ["C", 0.6667, 1.0, 0.0654], ["C", 0.8333, 0.3333, 0.0654], ["C", 0.0, 0.6667, 0.0654], ["C", 0.0, 0.1667, 0.0654], ["Si", 0.1667, 0.5, 0.1048], ["Si", 0.3333, 0.8333, 0.1048], ["Si", 0.1667, 1.0, 0.1048], ["Si", 0.3333, 0.3333, 0.1048], ["Si", 0.5, 0.6667, 0.1048], ["Si", 0.5, 0.1667, 0.1048], ["Si", 0.6667, 0.5, 0.1048], ["Si", 0.8333, 0.8333, 0.1048], ["Si", 0.6667, 1.0, 0.1048], ["Si", 0.8333, 0.3333, 0.1048], ["Si", 0.0, 0.6667, 0.1048], ["Si", 0.0, 0.1667, 0.1048], ["C", 0.1667, 0.6667, 0.118], ["C", 0.3333, 0.0, 0.118], ["C", 0.1667, 0.1667, 0.118], ["C", 0.3333, 0.5, 0.118], ["C", 0.5, 0.8333, 0.118], ["C", 0.5, 0.3333, 0.118], ["C", 0.6667, 0.6667, 0.118], ["C", 0.8333, 0.0, 0.118], ["C", 0.6667, 0.1667, 0.118], ["C", 0.8333, 0.5, 0.118], ["C", 0.0, 0.8333, 0.118], ["C", 0.0, 0.3333, 0.118], ["Si", 0.1667, 0.6667, 0.1573], ["Si", 0.3333, 0.0, 0.1573], ["Si", 0.1667, 0.1667, 0.1573], ["Si", 0.3333, 0.5, 0.1573], ["Si", 0.5, 0.8333, 0.1573], ["Si", 0.5, 0.3333, 0.1573], ["Si", 0.6667, 0.6667, 0.1573], ["Si", 0.8333, 0.0, 0.1573], ["Si", 0.6667, 0.1667, 0.1573], ["Si", 0.8333, 0.5, 0.1573], ["Si", 0.0, 0.8333, 0.1573], ["Si", 0.0, 0.3333, 0.1573], ["C", 1.0, 0.5, 0.1702], ["C", 0.1667, 0.8333, 0.1702], ["C", 0.0, 0.0, 0.1702], ["C", 0.1667, 0.3333, 0.1702], ["C", 0.3333, 0.6667, 0.1702], ["C", 0.3333, 0.1667, 0.1702], ["C", 0.5, 0.5, 0.1702], ["C", 0.6667, 0.8333, 0.1702], ["C", 0.5, 1.0, 0.1702], ["C", 0.6667, 0.3333, 0.1702], ["C", 0.8333, 0.6667, 0.1702], ["C", 0.8333, 0.1667, 0.1702], ["Si", 1.0, 0.5, 0.2097], ["Si", 0.1667, 0.8333, 0.2097], ["Si", 0.0, 0.0, 0.2097], ["Si", 0.1667, 0.3333, 0.2097], ["Si", 0.3333, 0.6667, 0.2097], ["Si", 0.3333, 0.1667, 0.2097], ["Si", 0.5, 0.5, 0.2097], ["Si", 0.6667, 0.8333, 0.2097], ["Si", 0.5, 1.0, 0.2097], ["Si", 0.6667, 0.3333, 0.2097], ["Si", 0.8333, 0.6667, 0.2097], ["Si", 0.8333, 0.1667, 0.2097], ["C", 0.1667, 0.6667, 0.2228], ["C", 0.3333, 0.0, 0.2228], ["C", 0.1667, 0.1667, 0.2228], ["C", 0.3333, 0.5, 0.2228], ["C", 0.5, 0.8333, 0.2228], ["C", 0.5, 0.3333, 0.2228], ["C", 0.6667, 0.6667, 0.2228], ["C", 0.8333, 0.0, 0.2228], ["C", 0.6667, 0.1667, 0.2228], ["C", 0.8333, 0.5, 0.2228], ["C", 0.0, 0.8333, 0.2228], ["C", 0.0, 0.3333, 0.2228], ["H", 0.1667, 0.6667, 0.2451], ["H", 0.3333, 0.0, 0.2451], ["H", 0.1667, 0.1667, 0.2451], ["H", 0.3333, 0.5, 0.2451], ["H", 0.5, 0.8333, 0.2451], ["H", 0.5, 0.3333, 0.2451], ["H", 0.6667, 0.6667, 0.2451], ["H", 0.8333, 0.0, 0.2451], ["H", 0.6667, 0.1667, 0.2451], ["H", 0.8333, 0.5, 0.2451], ["H", 0.0, 0.8333, 0.2451], ["H", 0.0, 0.3333, 0.2451], ["O", 0.5131, 0.0127, 0.606], ["Zn", 0.9963, 0.3444, 0.6262], ["Zn", 0.954, 0.0267, 0.7831], ["Zn", 0.3665, 0.259, 0.8305], ["O", 0.8426, 0.2655, 0.656], ["O", 0.9254, 0.321, 0.8144], ["O", 0.1952, 0.7383, 0.9172], ["O", 0.8862, 0.5613, 0.914], ["Zn", 0.745, 0.4606, 0.7072], ["Zn", 0.3905, 0.9018, 0.6367], ["O", 0.0021, 0.5026, 0.6039], ["O", 0.9913, 0.4905, 0.9648], ["O", 0.4772, 0.454, 0.8438], ["O", 0.587, 0.1815, 0.7815], ["Zn", 0.0676, 0.2793, 0.8839], ["Zn", 0.4155, 0.8153, 0.7209], ["O", 0.1463, 0.4847, 0.8754], ["O", 0.4601, 0.2706, 0.661], ["O", 0.1645, 0.3322, 0.9661], ["Zn", 0.627, 0.0069, 0.7806], ["O", 0.1197, 0.166, 0.6608], ["O", 0.661, 0.3353, 0.965], ["Zn", 0.2433, 0.9692, 0.7318], ["O", 0.103, 0.5496, 0.7769], ["Zn", 0.4693, 0.0158, 0.8486], ["Zn", 0.3305, 0.8442, 0.9473], ["Zn", 0.9689, 0.5323, 0.8098], ["O", 0.4079, 0.9016, 0.7816], ["O", 0.4966, 0.5118, 0.9662], ["Al", 0.4884, 0.658, 0.9505], ["O", 0.2043, 0.2746, 0.9092], ["O", 0.276, 0.3414, 0.8046], ["Zn", 0.3158, 0.3065, 0.6757], ["O", 0.6682, 0.1499, 0.8478], ["Zn", 0.1683, 0.6411, 0.6261], ["O", 0.2508, 0.6311, 0.7169], ["Zn", 0.2361, 0.6439, 0.8504], ["O", 0.5974, 0.0014, 0.9078], ["O", 0.5746, 0.6061, 0.7923], ["O", 0.6494, 0.8146, 0.9653], ["O", 0.5019, 0.9882, 0.965], ["Zn", 0.8124, 0.8206, 0.6703], ["O", 0.4715, 0.7604, 0.6516], ["O", 0.3363, 0.1828, 0.9645], ["Zn", 0.7554, 0.1335, 0.8854], ["O", 0.368, 0.0873, 0.8238], ["Zn", 0.016, 0.676, 0.9455], ["Zn", 0.293, 0.6268, 0.674], ["O", 0.3432, 0.6264, 0.8199], ["Zn", 0.0995, 0.3691, 0.7934], ["O", 0.8434, 0.6779, 0.9654], ["Zn", 0.9021, 0.917, 0.8803], ["O", 0.8464, 0.6732, 0.6058], ["O", 0.6583, 0.8188, 0.6042], ["O", 0.9047, 0.4303, 0.7227], ["O", 0.3551, 0.8417, 0.868], ["Al", 0.5223, 0.6747, 0.6258], ["Zn", 0.0618, 0.8487, 0.8336], ["Zn", 0.0056, 0.3183, 0.9464], ["O", 0.3247, 0.1697, 0.6046], ["O", 0.7717, 0.708, 0.868], ["Zn", 0.7489, 0.7851, 0.7985], ["O", 0.8314, 0.1657, 0.604], ["Zn", 0.4617, 0.8083, 0.8971], ["Zn", 0.6708, 0.1803, 0.6317], ["O", 0.0483, 0.2119, 0.766], ["Zn", 0.727, 0.582, 0.8982], ["Zn", 0.0772, 0.5966, 0.7387], ["Zn", 0.855, 0.8408, 0.9465], ["Zn", 0.3859, 0.4451, 0.9019], ["Al", 0.4573, 0.1404, 0.6873], ["O", 0.3492, 0.6616, 0.605], ["O", 0.1488, 0.3241, 0.6044], ["O", 0.9296, 0.9418, 0.7042], ["Al", 0.3977, 0.0605, 0.7881], ["O", 0.8306, 0.1611, 0.9652], ["O", 0.9117, 0.1091, 0.8671], ["O", 0.9938, 0.9961, 0.6045], ["O", 0.1784, 0.8267, 0.6044], ["O", 0.1169, 0.4857, 0.6556], ["O", 0.6512, 0.6512, 0.6529], ["Al", 0.0886, 0.0184, 0.6828], ["O", 0.5803, 0.2753, 0.7107], ["O", 0.3655, 0.4233, 0.7458], ["O", 0.8657, 0.5577, 0.6732], ["O", 0.6643, 0.337, 0.6071], ["O", 0.227, 0.7743, 0.6595], ["O", 0.4627, 0.6479, 0.9146], ["Zn", 0.6042, 0.1686, 0.7391], ["Zn", 0.8408, 0.1256, 0.8311], ["Zn", 0.7665, 0.9404, 0.7292], ["O", 0.2772, 0.0792, 0.7659], ["O", 0.0139, 0.0096, 0.9658], ["O", 0.7953, 0.9868, 0.6596], ["Zn", 0.7999, 0.3812, 0.937], ["Zn", 0.2672, 0.7167, 0.7947], ["O", 0.551, 0.4223, 0.9101], ["Zn", 0.6022, 0.9314, 0.6742], ["O", 0.3458, 0.6715, 0.9664], ["Zn", 0.9574, 0.427, 0.6824], ["O", 0.4316, 0.9981, 0.7186], ["O", 0.5289, 0.0591, 0.6633], ["Zn", 0.502, 0.3426, 0.9462], ["O", 0.9504, 0.8893, 0.8096], ["O", 0.0902, 0.9273, 0.8707], ["Zn", 0.0336, 0.5279, 0.8984], ["O", 0.1645, 0.835, 0.9668], ["Zn", 0.5625, 0.5519, 0.7536], ["O", 0.8277, 0.9289, 0.9164], ["O", 0.6961, 0.6051, 0.7223], ["Zn", 0.168, 0.1712, 0.9441], ["Zn", 0.255, 0.2488, 0.7659], ["Zn", 0.1637, 0.1712, 0.6223], ["O", 0.0139, 0.8661, 0.66], ["Zn", 0.0252, 0.8395, 0.6214], ["O", 0.7366, 0.0927, 0.7441], ["Zn", 0.0612, 0.7293, 0.6815], ["O", 0.1247, 0.7099, 0.826], ["O", 0.7519, 0.9771, 0.8034], ["O", 0.2619, 0.0832, 0.6965], ["Zn", 0.8964, 0.7755, 0.7321], ["Zn", 0.2411, 0.4378, 0.7193], ["O", 0.8226, 0.8547, 0.7586], ["O", 0.0497, 0.2887, 0.7064], ["Zn", 0.6932, 0.5639, 0.8402], ["O", 0.591, 0.816, 0.7077], ["Al", 0.4197, 0.5196, 0.8144], ["Zn", 0.5696, 0.6234, 0.6937], ["Zn", 0.4904, 0.3293, 0.6238], ["Zn", 0.1888, 0.8504, 0.8878], ["Zn", 0.9305, 0.261, 0.7385], ["Zn", 0.7694, 0.5621, 0.6397], ["O", 0.4996, 0.51, 0.6064], ["O", 0.0718, 0.7732, 0.7232], ["O", 0.3719, 0.495, 0.6858], ["O", 0.9006, 0.3071, 0.9123], ["Zn", 0.9416, 0.1751, 0.6751], ["Zn", 0.7121, 0.2821, 0.8149], ["Zn", 0.8156, 0.9932, 0.6206], ["Zn", 0.7065, 0.003, 0.9395], ["O", 0.773, 0.4831, 0.817]]}, "definitions": "The barrier for holes is the channel's valence edge less the insulator's, and that for electrons is the insulator's conduction edge less the channel's. By our own rule, the glass's valence edge passes over one filled level for every 20 anions, which in oxides usually puts it 0.2 to 0.7 eV under the highest, and with nitrogen can put it further. Its conduction edge passes over up to as many empty levels that are spread over fewer than ten atoms.", "run_times": ["r²SCAN and HSE06 on the channel's crystal (8 atoms): 8 s on 16 vCPUs (Intel Xeon).", "melt, quench and vibrations of the glass with PET-MAD, 6 runs (131 atoms): 2,830 to 7,394 s each on 4 vCPUs (AMD EPYC).", "r²SCAN relaxation of the glass in the DFT code, 6 runs (131 atoms): 247 to 919 s each on 16 vCPUs (AMD EPYC).", "levels of the glass in the DFT code, once with HSE06 and twice with dielectric-dependent PBE0, 6 runs (131 atoms): 426 to 666 s each on 16 vCPUs (AMD EPYC).", "melt and quench of the insulator on the channel with PET-MAD, 10 runs (309 atoms): 797 to 2,002 s each on 16 vCPUs (AMD EPYC, Intel Xeon).", "r²SCAN relaxation of the stack in the DFT code, 10 runs (405 atoms): 226 to 1,114 s each on 16 vCPUs (AMD EPYC, Intel Xeon)."]}